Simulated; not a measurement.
{"material": "Pm-3m Fe₄N(100) on Pnma SrRuO₃(010)", "family": "joints between two conductors", "design": {"substrate": "SrRuO3", "film": "Fe4N", "fit": 1}, "method": "One abrupt interface between two stoichiometric slabs in vacuum, at 0 K, with the film strained to the substrate. Indices are on the axes of each space group's standard setting. Each crystal was relaxed beforehand in r²SCAN+rVV10 in VASP. The learned potential PET-MAD ranked its faces and endings, and with D3 chose the arrangement, and but for magnetic metals and some other magnets set the film's thinning and inner displacements and each slab's far face, which DFT holds as they are. r²SCAN+rVV10 in our DFT code (PAW, 480 eV, dipole correction) relaxed up to 6 Å on each side of the interface, and the same atoms of each slab alone, for up to three pairs of endings. The values are those of the pair with the highest work of separation less the cost of its two cuts, which is the potential's less what the bare slabs gain in DFT.", "check_against_measurements": {"summary": "The works were compared with published values for 30 pairs. The 6 pairs of solid elements, whose values rest on estimated surface energies, were 0.27 J/m² off (root mean square), but the 24 of a metal on a carbide, nitride or boride, mostly measured as liquid drops and then raised by 28% (the median by which the solid metals' calculated surface energies exceed their liquids' measured surface tensions), were 1.3 J/m² too high on average, and their differences hardly beat predicting none (1.15 against 1.26 J/m²). The work functions of 41 faces, nearly all of elements, were 0.31 eV off, and 0.11 eV too low on average. Works between other compounds, and the distance, are unchecked. About a fifth of the library was added after this comparison: most of its magnets, ordered alloys and semimetals, every crystal of over 24 atoms, and those with Pr, Nd or a noble gas.", "properties": {"work of separation": {"bar": "missed, with an error in a change of 1.18 J/m², against a bar of 0.45 and 1.44 for predicting no change", "least_change_taken_as_resolved": "1.45 J/m²"}, "contact potential": {"bar": "missed, with an error in a change of 0.41 eV, against a bar of 0.30 and 0.82 for predicting no change", "least_change_taken_as_resolved": "0.45 eV"}}}, "warnings": ["r²SCAN often makes a magnetic metal's moments too large, as it may Fe₄N's.", "Only one relative direction of the two magnets' spins was tried, with their net moments parallel.", "Nothing tests how far the two crystals would react in time, or whether this interface could be grown. Other faces, endings or oxygen contents can give very different values."], "substrate": {"formula": "SrRuO3", "space_group": "Pnma", "lattice_lengths_A": [5.531, 7.848, 5.568], "face": "(010)", "cells_in_the_ending": 1, "outer_planes_before_relaxing": "Ru₂O₂, O₂ at 0.5 Å, Sr₂O₂ at 2.2 Å", "on_the_relaxed_bare_face": "each element's outermost atom lies at a depth of 0.0 Å for O, 0.3 Å for Ru and 2.1 Å for Sr", "bare_work_function_eV": 4.78}, "film": {"formula": "Fe4N", "space_group": "Pm-3m", "lattice_lengths_A": [3.789, 3.789, 3.789], "face": "(100)", "cells_in_the_ending": 1, "outer_planes_before_relaxing": "Fe₂, Fe₂N at 1.9 Å", "on_the_relaxed_bare_face": "each element's outermost atom lies at a depth of 0.0 Å for Fe and 1.9 Å for N", "note": "The lattice lengths are the unstrained crystal's, and the bare levels the strained film's.", "bare_work_function_eV": 4.16}, "fit": "2 cells of Fe₄N(100) on 1 of SrRuO₃(010), with [01-1] along [100], in 30.8 Å² and 70 atoms; the film is strained by +3.9% and +3.2% in the plane and −3.9% along its normal", "values": {"work_of_separation_J_per_m2": 4.56, "shortest_distance_across_A": 1.8, "contact_potential_eV": -0.62}, "standard_errors": {}, "definitions": {"work_of_separation_J_per_m2": "The energy to part the interface into two relaxed slabs, with the film still strained.", "shortest_distance_across_A": "The shortest distance between an atom of the substrate and one of the film.", "contact_potential_eV": "The film's work function less the substrate's, on the bare faces that join."}, "search": ["the learned potential PET-MAD, with D3's dispersion, relaxed 32 placings of 4 pairs of endings, and has a work of separation of 6.56 J/m² for this one", "SrRuO₃ ends, before relaxing and in one cell of its face, in Ru₂O₂, O₂ at 0.5 Å, Sr₂O₂ at 2.2 Å", "Fe₄N ends, before relaxing and in one cell of its face, in Fe₂, Fe₂N at 1.9 Å", "the potential has no spin, and was given Cr in place of Fe", "in the search, ferromagnetic SrRuO₃ kept its bulk's structure throughout", "in the search, magnetic Fe₄N kept its bulk's structure throughout"], "other_endings": [], "bonding": "shortest distance across 1.80 Å (Fe–O, the film's atom first); contacts within 1.17 times their covalent radii and 0.7 Å of both atoms' shortest: Fe–O 13.0 per nm² at 1.80–1.95 Å", "magnetism": ["bulk Fe₄N is ferromagnetic, with 2.7 to 3.1 µB on Fe and 10.9 µB for each formula unit, which came lowest from 6 collinear starts in VASP's r²SCAN before it was relaxed, by 132 meV for each magnetic atom; longer and non-collinear orders weren't tried, and the real crystal's may differ", "in our DFT code's spheres, which differ from VASP's, its magnetic atoms nearest the interface have 2.4 to 3.0 µB on Fe, against 3.0 to 3.1 µB on Fe at the bare face; inside the slab they have 2.4 to 3.1 µB on Fe", "with spins started as in the bulk, the joined cell has 99.8 µB, and its parts 103.6"], "moments_of_the_structures_atoms_bohr_magnetons": [0.0, 0.0, 0.07, 0.07, 0.14, 0.14, 1.12, 1.12, 0.15, 0.15, 0.0, 0.0, 0.22, 0.22, 0.15, 0.15, 1.1, 1.1, 0.16, 0.16, 0.0, 0.01, 0.08, 0.07, 0.18, 0.12, 0.74, 0.72, 0.17, 0.1, 2.81, 2.81, 0.05, 3.09, 2.44, 2.62, 2.62, 0.08, 3.13, 2.42, 2.6, 2.61, 0.07, 3.14, 2.44, 2.55, 2.61, 0.05, 2.94, 2.55, 2.81, 2.81, 0.05, 3.09, 2.44, 2.62, 2.62, 0.08, 3.13, 2.42, 2.6, 2.61, 0.07, 3.13, 2.41, 2.55, 2.5, 0.05, 3.04, 2.44], "structure": {"cell_A": [[5.532, 0.0, 0.0], [0.0, 5.568, 0.0], [0.0, 0.0, 38.4]], "symbols": "Sr Sr O O O O Ru Ru O O Sr Sr O O O O Ru Ru O O Sr Sr O O O O Ru Ru O O Fe Fe N Fe Fe Fe Fe N Fe Fe Fe Fe N Fe Fe Fe Fe N Fe Fe Fe Fe N Fe Fe Fe Fe N Fe Fe Fe Fe N Fe Fe Fe Fe N Fe Fe", "substrate_atoms": 30, "positions_from_the_learned_potential_A": [[5.41, 2.77, 6.99], [2.64, 0.02, 6.99], [2.79, 3.09, 6.99], [0.02, 5.26, 6.99], [3.99, 1.23, 8.72], [1.22, 1.55, 8.72], [0.0, 0.0, 8.95], [2.77, 2.78, 8.95], [1.54, 4.34, 9.18], [4.31, 4.01, 9.18], [0.12, 2.8, 10.91], [2.89, 5.55, 10.91], [2.75, 2.48, 10.91], [5.51, 0.31, 10.91], [4.31, 4.01, 12.65], [1.54, 4.34, 12.65], [2.77, 2.78, 12.87], [0.0, 0.0, 12.87], [1.22, 1.55, 13.1], [3.99, 1.23, 13.1], [5.41, 2.77, 14.84], [2.64, 0.02, 14.84], [2.79, 3.09, 14.84], [0.02, 5.26, 14.84], [3.99, 1.23, 16.57], [1.22, 1.55, 16.57], [0.0, 0.0, 16.8], [2.77, 2.78, 16.8], [1.54, 4.34, 17.02], [4.31, 4.01, 17.02], [2.62, 2.78, 31.41], [5.39, 2.78, 31.41], [1.24, 1.39, 31.41], [1.24, 4.17, 29.59], [1.24, 1.39, 29.59], [2.62, 2.78, 27.77], [5.39, 2.78, 27.77], [1.24, 1.39, 27.77], [1.24, 4.17, 25.95], [1.24, 1.39, 25.95], [2.62, 2.78, 24.13], [5.39, 2.78, 24.13], [1.24, 1.39, 24.13], [1.24, 4.17, 22.31], [1.24, 1.39, 22.31], [2.62, 2.78, 20.49], [5.39, 2.78, 20.49], [1.24, 1.39, 20.49], [1.24, 4.17, 18.67], [1.24, 1.39, 18.67], [5.39, 5.56, 31.41], [2.62, 5.56, 31.41], [4.0, 4.17, 31.41], [4.0, 1.39, 29.59], [4.0, 4.17, 29.59], [5.39, 5.56, 27.77], [2.62, 5.56, 27.77], [4.0, 4.17, 27.77], [4.0, 1.39, 25.95], [4.0, 4.17, 25.95], [5.39, 5.56, 24.13], [2.62, 5.56, 24.13], [4.0, 4.17, 24.13], [4.0, 1.39, 22.31], [4.0, 4.17, 22.31], [5.39, 5.56, 20.49], [2.62, 5.56, 20.49], [4.0, 4.17, 20.49], [4.0, 1.39, 18.67], [4.0, 4.17, 18.67]], "relaxed_positions_A": [[5.41, 2.77, 6.99], [2.64, 0.02, 6.99], [2.79, 3.09, 6.99], [0.02, 5.26, 6.99], [3.99, 1.23, 8.72], [1.22, 1.55, 8.72], [0.0, 0.0, 8.95], [2.77, 2.78, 8.95], [1.54, 4.34, 9.18], [4.31, 4.01, 9.18], [0.12, 2.8, 10.91], [2.89, 5.55, 10.91], [2.75, 2.48, 10.91], [5.51, 0.31, 10.91], [4.31, 4.01, 12.65], [1.54, 4.34, 12.63], [2.76, 2.77, 12.85], [-0.0, 0.02, 12.85], [1.22, 1.55, 13.08], [3.98, 1.23, 13.09], [5.41, 2.78, 14.78], [2.64, 0.0, 14.81], [2.75, 3.08, 14.82], [0.04, 5.28, 14.82], [3.87, 1.14, 16.7], [1.09, 1.67, 16.72], [-0.02, -0.01, 16.85], [2.74, 2.81, 16.84], [1.68, 4.51, 16.93], [4.45, 3.86, 16.84], [2.65, 2.8, 31.34], [5.41, 2.8, 31.34], [1.27, 1.41, 31.34], [1.27, 4.19, 29.51], [1.27, 1.41, 29.51], [2.65, 2.8, 27.69], [5.41, 2.8, 27.69], [1.27, 1.41, 27.69], [1.27, 4.19, 25.87], [1.27, 1.41, 25.87], [2.65, 2.8, 24.05], [5.41, 2.8, 24.05], [1.27, 1.41, 24.05], [1.3, 4.21, 22.25], [1.27, 1.43, 22.23], [2.69, 2.8, 20.45], [5.46, 2.79, 20.48], [1.31, 1.41, 20.39], [1.47, 4.31, 18.79], [1.22, 1.57, 18.56], [5.41, 5.58, 31.34], [2.65, 5.58, 31.34], [4.03, 4.19, 31.34], [4.03, 1.41, 29.51], [4.03, 4.19, 29.51], [5.41, 5.58, 27.69], [2.65, 5.58, 27.69], [4.03, 4.19, 27.69], [4.03, 1.41, 25.87], [4.03, 4.19, 25.87], [5.41, 5.58, 24.05], [2.65, 5.58, 24.05], [4.03, 4.19, 24.05], [4.04, 1.4, 22.28], [4.07, 4.18, 22.24], [5.45, 5.59, 20.41], [2.7, 5.6, 20.48], [4.07, 4.2, 20.43], [3.93, 1.24, 18.65], [4.3, 4.01, 18.64]], "largest_force_eV_per_A": 0.066}, "run_times": ["structure search with the learned potential PET-MAD and D3 (70 atoms): 115 s on 16 vCPUs (AMD EPYC).", "r²SCAN+rVV10 relaxation of a slab in our DFT code, 3 runs (30 to 70 atoms): 76 to 1,500 s each on 16 vCPUs (AMD EPYC).", "r²SCAN+rVV10 single point of a slab in our DFT code, 3 runs (30 to 70 atoms): 82 to 280 s each on 16 vCPUs (AMD EPYC, Intel Xeon)."]}